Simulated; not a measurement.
{"formula": "Ba2BiPaS6", "space_group": "C2/m", "property": "refractive index and optical absorption", "method": {"name": "r²SCAN+rVV10 by independent particles, moved to HSE06's gap, without excitons, local fields, phonons or spin–orbit coupling", "program": "dft", "known_error": "In our tests on 54 crystals with direct gaps over 1.2 eV, it missed the refractive index measured below the gap by 3% on average, while Abbe numbers were about a quarter too high, and absorption near the edge was often only half the measured."}, "notes": ["If p, d or f levels of Bi and Pa form a band edge, spin–orbit coupling mixes them, which can brighten a weak or forbidden transition, though not one that parity forbids, and can shrink the spread between polarisations. r²SCAN+rVV10 misplaces the f levels of Pa, so the transitions from or to them are unreliable.", "The onsets share the error of HSE06's gap. In our three tests on gaps that end in an empty f level, HSE06 without spin–orbit coupling lay 0 to 1.1 eV above the measured optical gap.", "Coordinates of k are in the reciprocal axes of the conventional cell.", "The remaining notes are on the crystal's structure and ground state.", "Few compounds of Pa have been made, so a missing competing phase is likelier than usual.", "Without spin–orbit coupling, the gap in r²SCAN+rVV10 of a compound of Pb, Bi or Po can be far wider than the real one, as it is in PbTe and Bi₂Te₃.", "With spin–orbit coupling a gap in r²SCAN+rVV10 is usually too narrow, so it needn't be nearer the real one than the gap without."], "caution": "Some of these results are doubtful; see the notes after them.", "values": {"refractive_index_at_long_wavelengths": 2.64, "electronic_permittivity": 6.96, "refractive_index_at_589_nm": 2.91, "refractive_index_at_589_nm_by_polarisation": {"along b": 2.89, "nearly perpendicular to the bc plane": 2.91, "at 5° from c": 2.93}, "birefringence_at_long_wavelengths": 0.044, "birefringence_at_589_nm": 0.036, "abbe_number": null, "onset_of_direct_absorption_at_1_per_μm_eV": 2.76, "onset_above_band_gap_eV": 0.08, "onset_of_direct_absorption_at_10_per_μm_eV": 2.94, "direct_absorption_at_589_nm_per_μm": 0, "efficiency_of_an_ideal_solar_cell_0.5_μm_thick_by_direct_absorption_percent": 7.5}, "structure": {"cell": {"a": 12.702, "b": 7.29, "c": 7.507, "beta": 125.64}, "sites": [["Ba", "4i", 0.2501, 0, 0.7346], ["Bi", "2a", 0, 0, 0], ["Pa", "2d", 0, 0.5, 0.5], ["S", "4i", 0.2578, 0, 0.1573], ["S", "8j", 0.0574, 0.2535, 0.3154]], "relaxed_in": "r²SCAN+rVV10", "starting_structure": "a calculated one from the Alexandria database"}, "ground_state": {"method": "r²SCAN+rVV10", "program": "dft", "energy_above_hull_meV_per_atom": 5, "magnetic_order": "none"}, "notes_on_the_results": {"notes": ["Every transition is moved up by 0.67 eV, which makes the least direct gap 2.72 eV, as in HSE06. The band gap in HSE06 is 2.68 eV, and without phonons nothing is absorbed between the two.", "The transition across r²SCAN+rVV10's least direct gap, at the zone-boundary point k = (0.5, 0.5, −0.5), is weak: its Kane energy 2|p|²/m is 0.10 eV, as a mean over polarisations. The first transition at that point whose mean Kane energy is 1 eV or more lies 2.11 eV higher.", "Some polarisation reaches 1 per μm at 2.74 eV, and at 2.88 eV all of them do, a spread of 0.14 eV. The first polarisation lies at 27° from a and the last along b, 90° apart.", "Up to 10 eV, the mean ε₂, smoothed by 0.1 eV, has peaks of 8.8 at 3.5 eV and 10 at 5.2 eV.", "The mean index rises by 0.3098 from 656 to 486 nm, for an Abbe number of 6.2, which doesn't count, since the crystal absorbs at or near those wavelengths.", "Sunlight (AM1.5G) offers 4.2 mA/cm² above the band gap of 2.68 eV, of which a film 500 nm thick on a mirror, with no reflection at its front, absorbs 3.5. With only the radiative loss of a perfect absorber with that gap, a film's efficiency would be 7.5%.", "Spin–orbit coupling, which is left out, narrows the least direct gap by 0.42 eV, and may move the onsets by as much. A solar cell's efficiency could be far from this one."]}, "run_times": {"this_property": ["HSE06 single point with band energies (10 atoms, 36 k-points, bands at 6 k-points): 1.8 min on 16 vCPUs (Intel Xeon).", "r²SCAN+rVV10 single point with independent-particle optics (10 atoms, 72 k-points, 36-point k-mesh for the optics, 115 bands, k·p interpolation between the k-points): 49 s on 4 vCPUs (AMD EPYC).", "r²SCAN+rVV10 single point with independent-particle optics (10 atoms, 72 k-points, 1 k-point for the optics, 41 empty bands): 34 s on 4 vCPUs (AMD EPYC).", "Together these used 34 vCPU-minutes."]}}